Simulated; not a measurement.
{"formula": "SnSe", "space_group": "Pnma", "property": "the electronic and static permittivities, Born charges and optical vibrations at Γ", "method": {"name": "the dielectric response, starting from the crystal as relaxed in PBE+D3", "program": "our DFT code", "run_in": "PBE+D3", "as_run": ["Our DFT code calculated the response to a field and the vibrations at Γ by perturbation theory in PBE+D3, for the relaxed crystal. The k-mesh may be coarse for the vibrations. It wasn't refined further, since a small error in their forces would change the static permittivity by under 4%."], "by_quantity": ["birefringence: PBE+D3, of the electrons alone, at long wavelengths; in size", "refractive index: PBE+D3, of the electrons alone, at long wavelengths"], "in_general": "Perturbation theory gives the electronic permittivity and, except in most magnets, the Born charges. Where it can't take the ground state's functional, another stands in. Harmonic vibrations give the ions' part. Against measurements, r²SCAN's electronic permittivity was typically 5% off (HSE06's 2%), at worst 31% high or 66% low, and the top frequency 3%. Across 120 crystals, r²SCAN's static permittivity was typically 4% off below 20, and 21% above. Our DFT code gives the electrons' response and force constants. A repeat uses VASP. Our own scripts take slopes where runs give only forces or Berry phases, impose symmetry and sum rules, find the modes, and apply Gonze and Lee's formulas.", "caveats": ["In our tests r²SCAN's ε∞ was 7% above measurement in GaAs, but 29% in Cu₂O, whose band edge has d states."]}, "caution": "Some of these results are doubtful; see the notes after them.", "values": {"electronic_permittivity": 22.68, "static_permittivity": 54.4, "refractive_index": 4.762, "birefringence": 0.646, "lowest_optical_vibration_at_Γ_in_cm⁻¹": 31, "highest_vibration_at_Γ_without_the_longitudinal_shift_in_cm⁻¹": 181, "highest_vibration_at_Γ_with_the_longitudinal_shift_in_cm⁻¹": 181}, "structure": {"cell": {"a": 11.491, "b": 4.17, "c": 4.382}, "sites": [["Sn", "4c", 0.1179, 0.25, 0.0946], ["Se", "4c", 0.3571, 0.25, 0.023]], "relaxed_in": "PBE+D3", "starting_structure": "a calculated one from the Materials Project"}, "notes_on_the_results": {"notes": ["Our DFT code calculated the response to a field and the vibrations at Γ by perturbation theory in PBE+D3, for the relaxed crystal. The k-mesh may be coarse for the vibrations. It wasn't refined further, since a small error in their forces would change the static permittivity by under 4%.", "Electronic permittivity ε∞, with the ions held: 19.74 along a, 25.90 along b and 22.40 along c, with a mean of 22.68. Well below the gap and above the vibrations, the mean gives a refractive index of 4.762, and the birefringence is 0.646. Light that passes straight through the layers has indices of 4.733 and 5.089, which differ by 0.356. In PBE+D3, whose gaps are usually too narrow, the least direct gap is only 0.53 eV, so the index and the figures that follow from it may be too large. In our tests r²SCAN's ε∞ was 7% above measurement in GaAs, but 29% in Cu₂O, whose band edge has d states.", "Born charges in e, as means over directions: Sn +4.15 (principal values +3.61, +4.21 and +4.63), Se −4.15 (principal values −4.63, −4.43 and −3.39).", "Static permittivity, with the ions free and the cell held: 38.1 along a, 76.9 along b and 48.3 along c, with a mean of 54.4. For a field straight across the layers it is 38.1. Of the 31.7 that the ions add to the mean, 17.0 comes from the vibration at 91 cm⁻¹ (kinetic energy 60% Se and 40% Sn), 7.02 from that at 118 cm⁻¹ (58% Se and 42% Sn) and 5.66 from that at 128 cm⁻¹ (61% Se and 39% Sn). The lowest vibration that adds 0.1 or more is at 52 cm⁻¹ (78% Sn and 22% Se), and adds 0.25. The polar vibrations' mean frequency, weighted by what each adds and taken over inverse squares, is 98 cm⁻¹.", "Optical vibrations at Γ, without the longitudinal shift, run from 31 to 181 cm⁻¹, and number 21. The lowest one's kinetic energy is 75% Sn and 25% Se, and the highest one's 63% Se and 37% Sn. With the field that a long polar wave brings, the polar vibrations reach 176 cm⁻¹ at most, so the highest frequency is still the 181 of one that isn't polar."], "on_the_method": {"caveats": ["In PBE+D3, whose gaps are usually too narrow, the least direct gap is only 0.53 eV, so the index and the figures that follow from it may be too large."]}}, "run_times": {"this_calculation": ["Our DFT code, PBE+D3 DFPT Γ-point phonons, permittivity and Born charges with their ground state (8 atoms, 196 k-points, 2,880-point k-mesh for the field's response in a reduced basis): 9.5 min on 16 vCPUs (Intel Xeon)."]}}